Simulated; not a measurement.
{"formula": "MgCdSe2", "space_group": "R3m", "property": "Seebeck coefficient against doping and temperature", "of": {"carriers": "holes"}, "method": {"name": "Boltzmann equation at a constant relaxation time, on r²SCAN's bands with spin–orbit coupling and without rVV10", "program": "The DFT code and BoltzTraP2 26.3.1", "known_error": "In our only tests with gaps over 1 eV in r²SCAN, on three oxides and TiCoSb, whose gaps reach 2.2 eV, it fell short of all 14 measured coefficients, typically by a third."}, "notes": ["BoltzTraP2 interpolated the bands from 127 k-points that symmetry leaves distinct, and misses further points near the edges by about 1 meV.", "Each mass is that of one parabolic band with as many holes and the same conductivity or Seebeck coefficient.", "The values without an axis are for grains of all orientations side by side.", "While one sign of carrier conducts, the coefficient depends on how the relaxation time changes with energy, and not on its length. The second set of values has scattering in proportion to the density of states, which in doped crystals missed measurements by more, nearly always falling short, and sometimes had the wrong sign.", "Doping only moves the Fermi level in the static crystal's bands, which is crude at 10²¹ per cm³. Phonon drag and polarons are left out, and whether the crystal can be so doped or so heated isn't calculated.", "The remaining notes are on the crystal's structure and ground state.", "The gap in r²SCAN+rVV10 is typically 20 to 30% too narrow, by our tests."], "caution": "Some of these results are doubtful; see the notes after them.", "values": {"net_doping_per_cm3": [1e+18, 1e+19, 1e+20, 1e+21], "seebeck_coefficient_microvolt_per_K": {"300 K": [480, 289, 141, 48], "600 K": [615, 418, 236, 96], "900 K": [689, 491, 300, 139]}, "seebeck_coefficient_with_scattering_by_density_of_states_microvolt_per_K": {"300 K": [385, 195, 58, 21], "600 K": [512, 316, 142, 46], "900 K": [589, 392, 206, 74]}, "seebeck_coefficient_by_axis_microvolt_per_K": {"a": {"300 K": [478, 287, 139, 47], "600 K": [612, 416, 233, 93], "900 K": [684, 487, 295, 134]}, "c": {"300 K": [512, 320, 164, 58], "600 K": [648, 451, 264, 121], "900 K": [731, 533, 340, 180]}}, "conductivity_over_relaxation_time_1e18_per_ohm_m_s": {"300 K": [0.038, 0.37, 3.0, 21], "600 K": [0.028, 0.28, 2.6, 21], "900 K": [0.024, 0.24, 2.3, 20]}, "conductivity_over_relaxation_time_by_axis_1e18_per_ohm_m_s": {"a": {"300 K": [0.053, 0.51, 4.1, 29], "600 K": [0.039, 0.38, 3.5, 28], "900 K": [0.032, 0.32, 3.1, 26]}, "c": {"300 K": [0.0071, 0.07, 0.67, 6.5], "600 K": [0.0068, 0.068, 0.67, 6.7], "900 K": [0.0069, 0.069, 0.69, 7.1]}}, "fermi_level_below_the_valence_band_top_eV": {"300 K": [-0.08, -0.01, 0.07, 0.24], "600 K": [-0.23, -0.11, 0.02, 0.22], "900 K": [-0.41, -0.23, -0.04, 0.2]}, "conductivity_mass_in_electron_masses": {"300 K": [0.74, 0.77, 0.95, 1.3], "600 K": [1.0, 1.0, 1.1, 1.4], "900 K": [1.2, 1.2, 1.2, 1.4]}, "seebeck_mass_in_electron_masses": {"300 K": [0.9, 0.93, 1.2, 1.6], "600 K": [1.3, 1.3, 1.4, 1.7], "900 K": [1.5, 1.5, 1.6, 1.8]}, "highest_power_factor_over_relaxation_time_1e10_W_per_m_K2_s": {"300 K": 6.7, "600 K": 20, "900 K": 38}, "doping_at_that_power_factor_per_cm3": {"300 K": 3e+20, "600 K": 6e+20, "900 K": 1e+21}, "seebeck_coefficient_at_that_power_factor_microvolt_per_K": {"300 K": 98, "600 K": 125, "900 K": 139}, "with_a_coefficient_of_at_least_100_microvolt_per_K": {"highest_power_factor_over_relaxation_time_1e10_W_per_m_K2_s": {"300 K": 6.7}, "doping_at_that_power_factor_per_cm3": {"300 K": 3e+20}, "seebeck_coefficient_at_that_power_factor_microvolt_per_K": {"300 K": 101}}, "gap_of_these_bands_eV": 1.78}, "structure": {"cell": {"a": 4.256, "c": 20.802}, "sites": [["Mg", "3a", 0, 0, 0], ["Cd", "3a", 0, 0, 0.4979], ["Se", "3a", 0, 0, 0.3709], ["Se", "3a", 0, 0, 0.8768]], "relaxed_in": "r²SCAN+rVV10", "starting_structure": "a calculated one from the Alexandria database"}, "ground_state": {"method": "r²SCAN+rVV10", "program": "dft", "energy_above_hull_meV_per_atom": 15, "magnetic_order": "none"}, "notes_on_the_results": {"notes": ["The bands have a gap of 1.78 eV, against a gap of 1.90 eV without spin–orbit coupling.", "Within 0.3 eV of their top, the valence bands have maxima at Γ (one valley) and at Γ (one valley, 0.10 eV lower).", "The highest power factor is sought among the dopings of 10¹⁷ to 10²¹ per cm³ that give the coefficient the carriers' own sign, and leave the Fermi level within 0.5 eV of the gap. At 900 K it is still rising at one of those limits. At 300 K its coefficient is under 100 μV/K in size, so the carriers' own conduction of heat would leave a poor thermoelectric."]}, "run_times": {"this_property": ["r²SCAN single point, 2 runs (4 atoms): 6 s (108 k-points) and 9 s (392 k-points) on 4 vCPUs (AMD EPYC).", "r²SCAN single point with band energies, 2 runs (4 atoms, 108 k-points): 6 s (bands at 3 k-points) and 9 s (bands at 68 k-points) on 4 vCPUs (AMD EPYC).", "r²SCAN+SOC single point with band energies, 4 runs (4 atoms, 108 k-points): from 12 s (bands at 3 k-points) to 26 s (bands at 66 k-points) on 4 vCPUs (AMD EPYC), summing to 75 s.", "BoltzTraP2, band interpolation and Boltzmann transport (4 atoms, 12 bands, 127 irreducible k-points): 16 s on 4 vCPUs (AMD EPYC).", "BoltzTraP2, band interpolation and search for valleys (4 atoms, 12 bands, 127 irreducible k-points): 13 s on 4 vCPUs (AMD EPYC).", "Together these used 8.9 vCPU-minutes."]}}